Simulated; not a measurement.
{"property": "how strain changes a hop's barrier", "host": "zinc-blende GaP", "formula": "GaP", "defect": "an interstitial He", "symbol": "He_i", "method": "Plane-wave PAW DFT, in a supercell of 256 sites with one k-point away from Γ, Gaussian smearing of 0.01 eV and no symmetry, at 0 K and without vibrations, dispersion or spin–orbit coupling. The starts are the lowest form and the highest saddle of the lowest path for long-range travel that a search with elastic bands had found in r²SCAN, without strain and with an older build. r²SCAN relaxed the atoms to 0.005 eV/Å without strain, and to 0.01 at each strain of the series. The saddle, to twice those forces, came from a minimum-mode search that tested its curvature and order once but not its ends, and was mostly followed by relaxations across that mode and our own Newton steps along it. HSE06 and PBEsol each moved the atoms again, without strain. Each method has its own lattice and elastic constants, and its cutoff's middle is 450 eV in r²SCAN, 390 eV in HSE06 and 390 eV in PBEsol. Each relaxed cell was searched for lower electronic states. A strained one starts from the unstrained structure and magnetic order, so another form may come lower under strain. Dipoles come from the stress less the perfect supercell's, averaged over the defect's own symmetry.", "known_error": "This kind missed its check against measurements. The main methods missed five measured migration volumes, all small, by 93% of their mean size on average. Only one was in a host with a gap, germanium, where r²SCAN has the right sign but over twice the size. No saddle's anisotropy was checked. A migration volume can depend on the supercell's size, mostly in oxides and Ge. In r²SCAN a larger supercell changed 13 of 77 migration volumes by over 10% and 0.5 Å³, with a median of 19% among those. Ten of them were among the 32 in oxides, and two among the five in Ge.", "definitions": "Strain and stress are positive in tension. The conventional cell's a lies along x and its b in the plane of x and y, and tensors are listed as xx, yy, zz, yz, xz and xy. The elastic dipole is minus the formation energy's slope in the strain, with the atoms' chemical potentials fixed. The relaxation volume is that energy's slope in the pressure, where 1 Å³ is 6.24 meV/GPa. It's the crystal's change of volume at a fixed number of sites. An atom's listed neighbours are only its nearest, and may leave out bonds that are over about a tenth longer. The barrier is the saddle's energy over the lowest form's, which needn't lie beside it, and leaves out the defect's formation. The migration dipole is the saddle's less the mean over the lowest form's orientations, and a positive migration volume means that pressure raises the barrier. Under biaxial strain the crystal is a film on the named plane with a free face, and under uniaxial stress a bar along the named direction with free sides, both by linear elasticity. Slopes are for the printed orientation under each equivalent plane or direction. The series takes at each sign the one that lowers the energy most, as if the defect could turn, and does so for the form and the saddle separately, so it gives the easiest copy of this hop, which needn't be enough for long-range travel. The barrier's slopes hold only while a strain splits the lowest form's orientations by less than kT.", "notes": ["This charge needn't be the stable one at a given Fermi level."], "host_crystal": {"space_group": "F-43m", "a_b_c_Å": {"r²SCAN": [5.452, 5.452, 5.452], "HSE06": [5.465, 5.465, 5.465], "PBEsol": [5.438, 5.438, 5.438]}, "volume_per_atom_Å3": {"r²SCAN": 20.26, "HSE06": 20.4, "PBEsol": 20.1}, "bulk_modulus_GPa": {"r²SCAN": 88, "HSE06": 88, "PBEsol": 85}, "elastic_constants_in_r²SCAN_GPa": {"C11": 142, "C12": 61, "C44": 73}, "band_gap_eV": {"r²SCAN": 1.85, "HSE06": 2.27, "PBEsol": 1.46}, "gap_under_pressure_meV_per_GPa": {"r²SCAN": -19.1, "HSE06": -20.1, "PBEsol": -21.1}}, "lowest_form": {"charge": 0, "net_spin_μB": 0, "structure_in_r²SCAN": {"point_group_within_0.04_Å": "-43m", "in_words": "One He lies between the sites, with 4 Ga at 2.41 Å and 6 P at 2.74 Å.", "nearest_atoms_Å": ["He 0.00 0.00 0.00", "Ga -1.39 1.39 1.39", "Ga 1.39 -1.39 1.39", "Ga -1.39 -1.39 -1.39", "Ga 1.39 1.39 -1.39", "P 0.00 0.00 -2.74", "P 0.00 -2.74 0.00", "P 2.74 0.00 0.00", "P -2.74 0.00 0.00", "P 0.00 2.74 0.00", "P 0.00 0.00 2.74"]}, "Bader_charges_and_volumes_in_r²SCAN": "He -0.07 e and 5.6 Å³; the perfect host's Ga +0.92 e and 14.7 Å³; the perfect host's P -0.92 e and 25.8 Å³", "elastic_dipole_eV": {"r²SCAN": [2.4, 2.4, 2.4, 0.0, 0.0, 0.0], "HSE06": [2.3, 2.3, 2.3, 0.0, 0.0, 0.0], "PBEsol": [2.2, 2.2, 2.2, 0.0, 0.0, 0.0]}, "relaxation_volume_Å3": {"r²SCAN": 4.3, "HSE06": 4.2, "PBEsol": 4.1}}, "saddle": {"charge": 0, "net_spin_μB": 0, "structure_in_r²SCAN": {"point_group_within_0.04_Å": "3m", "in_words": "One He lies between the sites, with 3 P at 2.33 Å and 3 Ga at 2.34 Å.", "nearest_atoms_Å": ["He 0.00 0.00 0.00", "P 2.06 0.77 0.77", "P -0.77 0.77 -2.06", "P -0.77 -2.06 0.77", "Ga 0.68 -0.68 2.14", "Ga -2.14 -0.68 -0.68", "Ga 0.68 2.14 -0.68"]}, "Bader_charges_and_volumes_in_r²SCAN": "He -0.08 e and 5.6 Å³", "elastic_dipole_eV": {"r²SCAN": [3.7, 3.7, 3.7, -1.9, 1.9, 1.9], "HSE06": [3.6, 3.6, 3.6, -1.9, 1.9, 1.9], "PBEsol": [3.5, 3.5, 3.5, -1.8, 1.8, 1.8]}, "relaxation_volume_Å3": {"r²SCAN": 6.8, "HSE06": 6.6, "PBEsol": 6.5}}, "hop": {"largest_moves_between_its_ends": "He by (-1.4, 1.4, 1.4) Å", "barrier_eV": {"r²SCAN": 0.78, "HSE06": 0.74, "PBEsol": 0.7}, "migration_dipole_eV": {"r²SCAN": [1.3, 1.3, 1.3, -1.9, 1.9, 1.9], "HSE06": [1.3, 1.3, 1.3, -1.9, 1.9, 1.9], "PBEsol": [1.3, 1.3, 1.3, -1.8, 1.8, 1.8]}, "migration_volume_Å3": {"r²SCAN": 2.5, "HSE06": 2.4, "PBEsol": 2.4}, "slopes_of_the_barrier": {"meV_per_%_of_biaxial_strain": {"(0 0 1), (0 1 0), (1 0 0)": {"r²SCAN": -15, "HSE06": -15, "PBEsol": -14}}, "meV_per_%_of_strain_under_uniaxial_stress": {"[1 1 0], [0 1 -1], [1 0 1]": {"r²SCAN": -27, "HSE06": -26, "PBEsol": -25}, "[1 -1 0], [1 0 -1], [0 1 1]": {"r²SCAN": 12, "HSE06": 12, "PBEsol": 11}}}, "classical_rates_with_an_assumed_prefactor_of_1e13_per_s": {"at_400_°C": {"log10_of_hops_per_s": {"r²SCAN": 7.2, "HSE06": 7.4, "PBEsol": 7.7}, "factor_at_1_GPa_of_pressure": {"r²SCAN": 0.77, "HSE06": 0.77, "PBEsol": 0.77}, "range_of_the_methods_in_decades": 0.6}}}, "agreement_of_the_methods": "Each of the defect's volumes and slopes has 3 methods. Of the 6 that aren't close to zero, they agree on every sign, and their range is a median 6% of the largest size.", "series_in_r²SCAN": {"hydrostatic_pressure": {"volume_change_%": [-1.5, 0.0, 1.5], "pressure_GPa": [1.36, 0.0, -1.27], "lowest_form": {"change_in_formation_energy_meV": [36, 0, -35], "mean_distance_from_He_to_its_4_nearest_Ga_Å": [2.4, 2.412, 2.424]}, "saddle": {"change_in_formation_energy_meV": [57, 0, -55], "mean_distance_from_He_to_its_3_nearest_P_Å": [2.324, 2.335, 2.347]}, "barrier_eV": [0.797, 0.776, 0.756]}, "biaxial_strain_on_(0 0 1)_unless_another_is_named": {"strain_%": [-2.0, -1.0, 0.0, 1.0, 2.0], "stress_GPa": [-3.24, -1.57, 0.0, 1.46, 2.83], "volume_change_per_unit_strain": 1.15, "lowest_form": {"change_in_formation_energy_meV": [63, 29, 0, -25, -46], "mean_distance_from_He_to_its_4_nearest_Ga_Å": [2.395, 2.404, 2.412, 2.421, 2.43]}, "saddle": {"change_in_formation_energy_meV": [88, 43, 0, -42, -83], "mean_distance_from_He_to_its_3_nearest_P_Å": [2.319, 2.327, 2.335, 2.344, 2.352]}, "barrier_eV": [0.801, 0.79, 0.776, 0.76, 0.74]}, "uniaxial_stress_along_[1 1 0]_unless_another_is_named": {"strain_%": [-1.0, 0.0, 1.0], "stress_GPa": [-1.52, 0.0, 1.45], "volume_change_per_unit_strain": 0.56, "lowest_form": {"change_in_formation_energy_meV": [14, 0, -13], "mean_distance_from_He_to_its_4_nearest_Ga_Å": [2.408, 2.412, 2.417]}, "saddle": {"direction": ["[1 -1 0]", null, "[1 1 0]"], "change_in_formation_energy_meV": [1, 0, -40], "mean_distance_from_He_to_its_3_nearest_P_Å": [2.334, 2.335, 2.342]}, "barrier_eV": [0.763, 0.776, 0.749]}}, "run_times": ["r²SCAN relaxation and search for lower states of the perfect supercell, in the DFT code (256 atoms): 176 s on 32 vCPUs (AMD EPYC).", "r²SCAN relaxation and search for lower states, in the DFT code (257 atoms): 239 s on 32 vCPUs (AMD EPYC 9755).", "r²SCAN relaxations and searches for lower states under strain of the perfect supercell, in the DFT code, 4 runs (256 atoms): 316 to 649 s each on 32 vCPUs (AMD EPYC).", "r²SCAN relaxations and searches for lower states under strain, in the DFT code (257 atoms): 1,748 s on 32 vCPUs (Intel Xeon 6975P-C).", "r²SCAN saddle search and search for lower states, in the DFT code (257 atoms): 903 s on 32 vCPUs (Intel Xeon 6975P-C).", "r²SCAN saddle searches and searches for lower states under strain, in the DFT code (257 atoms): 1,979 s on 32 vCPUs (AMD EPYC 9755).", "HSE06 relaxation and search for lower states of the perfect supercell, in the DFT code (256 atoms): 56 s on one H200.", "HSE06 relaxation and search for lower states, in the DFT code (257 atoms): 55 s on one H100.", "HSE06 saddle search and search for lower states, in the DFT code (257 atoms): 70 s on one H100.", "PBEsol relaxation and search for lower states of the perfect supercell, in the DFT code (256 atoms): 196 s on 16 vCPUs (AMD EPYC).", "PBEsol relaxation and search for lower states, in the DFT code (257 atoms): 304 s on 16 vCPUs (AMD EPYC 9755).", "PBEsol saddle search and search for lower states, in the DFT code (257 atoms): 281 s on 16 vCPUs (Intel Xeon 6975P-C)."]}